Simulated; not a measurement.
{"formula": "SnH5C2PO3", "space_group": "Cc", "property": "effective masses", "method": {"name": "r²SCAN+rVV10 without spin–orbit coupling or phonons, as the bare bands' conductivity masses, averaged over each edge's carriers at 300 K", "program": "The DFT code and BoltzTraP2 26.3.1", "known_error": "We have no test on bands as narrow as its holes', whose masses depend strongly on the functional, and whose real carriers often hop as small polarons, while in our tests the electrons' masses of 12 semiconductors were 8% off HSE06's."}, "notes": ["A carrier's mass is the harmonic mean over directions.", "The distance to the next band is the least at one k-point, among the states within 0.1 eV of the edge.", "Spin–orbit coupling on its heavy atoms can change the masses markedly.", "Coordinates of k are in the reciprocal axes of the conventional cell.", "The remaining notes are on the crystal's structure and ground state.", "The gap in r²SCAN+rVV10 is typically 20 to 30% too narrow, by our tests."], "structure": {"cell": {"a": 4.597, "b": 18.291, "c": 6.396, "beta": 99.19}, "sites": [["Sn", "4a", 0, 0.0707, 0], ["H", "4a", 0.0702, 0.2632, 0.188], ["H", "4a", 0.1562, 0.3739, 0.8399], ["H", "4a", 0.2418, 0.2433, 0.9662], ["H", "4a", 0.3222, 0.1696, 0.366], ["H", "4a", 0.411, 0.3044, 0.1615], ["C", "4a", 0.0313, 0.3497, 0.9548], ["C", "4a", 0.1988, 0.2866, 0.0749], ["P", "4a", 0.4401, 0.0774, 0.621], ["O", "4a", 0.2245, 0.4647, 0.2136], ["O", "4a", 0.231, 0.0273, 0.4747], ["O", "4a", 0.3017, 0.1122, 0.7995]], "relaxed_in": "r²SCAN+rVV10", "starting_structure": "a measured one from the Crystallography Open Database"}, "values": {"electron_mass_mₑ": 1.3, "electron_masses_by_direction_mₑ": {"at 22° from [10−1]": 0.83, "at 3° from [101]": 1.0, "along b": 45}, "electron_mass_within_layers_mₑ": 0.91, "electron_density_of_states_mass_mₑ": 2.5, "effective_density_of_conduction_states_at_300_K_per_cm3": 1e+20, "conduction_bottom_at": "zone-boundary point k = (0.5, 0.5, 0)", "distance_to_the_next_conduction_band_eV": 0.71, "hole_mass_mₑ": 4.6, "hole_masses_by_direction_mₑ": {"at 15° from c": 2.3, "at 15° from the normal to the bc plane": 7.0, "along b": 16}, "hole_mass_within_layers_mₑ": 3.4, "hole_density_of_states_mass_mₑ": 9.2, "effective_density_of_valence_states_at_300_K_per_cm3": 7e+20, "valence_top_at": "near k = (0.01, 0, 0.32)", "distance_to_the_next_valence_band_eV": 0.0}, "ground_state": {"method": "r²SCAN+rVV10", "program": "dft", "energy_above_hull_meV_per_atom": 17, "magnetic_order": "none"}, "run_times": {"this_property": ["r²SCAN+rVV10 single point with band energies, 6 runs (24 atoms, 40 k-points): from 6 s (bands at 19 k-points) to 37 s (bands at 320 k-points) on 16 vCPUs (AMD EPYC), summing to 2.1 min.", "r²SCAN+rVV10 single point with band energies (24 atoms, 40 k-points, bands at 2 k-points): 12 s on 4 vCPUs (AMD EPYC).", "BoltzTraP2, band interpolation and Boltzmann transport (24 atoms, 3 bands, 600 irreducible k-points): 36 s on 4 vCPUs (AMD EPYC).", "Together these used 38 vCPU-minutes."]}}